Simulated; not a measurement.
{"formula": "Ga5P3Te2S", "space_group": "Pmm2", "property": "large polarons", "method": {"name": "r²SCAN, by Fröhlich's model and Feynman's solution of it, from the band masses, the Born charges and the vibrations at Γ", "program": "dft", "known_error": "In our tests on six simple semiconductors and halides, the electrons' coupling lay within 20% of the value that follows from measurements in five (listed by Devreese, arXiv:cond-mat/0004497) and was half of it in CuCl (whose measured phonon we took from memory), and holes, edges of d or f bands and compounds of Pb, Bi or Po weren't tested."}, "notes": ["Spin–orbit coupling is left out. Where an edge is made of the levels of Te, other than s levels, it can change that carrier's mass severalfold, and the other values change with the mass.", "Masses are in electron masses, at the polar phonons' energy from each band edge, and α is the Fröhlich coupling. The model leaves out short-range forces, which can trap a carrier whatever its α.", "Here k is in the reciprocal vectors of the cell that is given."], "caution": "Some of these results are doubtful; see the notes after them.", "structure": {"cell": {"a": 3.966, "b": 11.694, "c": 5.599}, "sites": [["Ga", "1a", 0, 0, 0], ["Ga", "2g", 0, 0.3396, 0.0405], ["Ga", "2h", 0.5, 0.1565, 0.4978], ["P", "1c", 0.5, 0, 0.7597], ["P", "2g", 0, 0.1634, 0.2579], ["Te", "2h", 0.5, 0.3485, 0.7338], ["S", "1b", 0, 0.5, 0.2634]], "relaxed_in": "r²SCAN", "starting_structure": "a calculated one, made by putting other elements into a structure from the Materials Project or the Crystallography Open Database and relaxing it with the learned potential PET-OMat"}, "values": {"electron_frohlich_coupling": 0.247, "electron_polaron_binding_meV": 7.9, "electron_polaron_mass_m_e": 0.21, "hole_frohlich_coupling": 0.437, "hole_polaron_binding_meV": 15, "hole_polaron_mass_m_e": 0.58, "mean_longitudinal_polar_phonon_meV": 32}, "ground_state": {"method": "r²SCAN", "program": "dft", "energy_above_hull_meV_per_atom": 46, "magnetic_order": "none"}, "notes_on_the_results": {"notes": ["ε∞ is 9.14 and ε₀ is 11.9, and 1/ε∞ − 1/ε₀, as a mean over directions, is 0.0254. The longitudinal polar modes that screen most lie between 12 and 48 meV. One mean stands for them only roughly.", "Electrons, at the zone-boundary point k = (0.5, 0, 0.5): the conductivity mass is 0.20, and α uses ⟨√m⟩² = 0.20. Summed over the polar modes, α is 0.25, and with a mean phonon of 32 meV the length √(ħ/2mω) is 24.1 Å. The polaron is bound by 7.9 meV, and its mass is 0.21.", "Holes, at the zone-boundary point k = (0, 0.5, 0): the conductivity mass is 0.51, and α uses ⟨√m⟩² = 0.74. Summed over the polar modes, α is 0.44, and with a mean phonon of 34 meV the length √(ħ/2mω) is 12.4 Å. The polaron is bound by 14.8 meV, and its mass is 0.58. With the band's anisotropy, the coupling is taken to add to the polaron's mass as α = 0.71 would in a round band. By direction and band, the masses run from about 0.21 to 6.2 or more, so one mass stands for them only roughly.", "With so narrow a calculated gap, ε∞ and a light band's mass can be far off, and the polarons' values with them.", "The remaining notes are on the crystal's structure and ground state.", "Without spin–orbit coupling, a narrow gap in r²SCAN of a compound of Sb, Te, Hg or Tl can be too wide as well as too narrow."]}, "run_times": {"this_property": ["r²SCAN DFPT Γ-point phonons, permittivity and Born charges with their ground state (11 atoms, 100 k-points, 650-point k-mesh for the density and further k-points of its own for the field's response): 1.9 min on 16 vCPUs (AMD EPYC).", "r²SCAN single point with band energies, 2 runs (11 atoms, 32 k-points, bands at 56 k-points): 52 s each on 4 vCPUs (Intel Xeon).", "Together these used 37 vCPU-minutes."]}}